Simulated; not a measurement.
{"formula": "Fr2Se2", "space_group": "Immm", "property": "spin–orbit splittings at the band edges", "method": {"name": "r²SCAN with spin–orbit coupling", "program": "dft", "known_error": "In our tests on 11 semiconductors with no atom heavier than tellurium, r²SCAN's split-off energies were typically 5% under the measured ones (in Carrier and Wei, arXiv:cond-mat/0403409), while its gaps are usually too narrow, and its spin splittings have had only one test against measurement (Sakano et al., arXiv:1205.3005)."}, "notes": ["The bands, and so the gap, were made self-consistent with spin–orbit coupling, with no atom moved.", "The crystal has an inversion, which with time reversal keeps every level twofold, so no band's spins are split.", "Coordinates of k are in the reciprocal axes of the conventional cell.", "The remaining notes are on the crystal's structure and ground state.", "Nearly all the compounds of Fr from which the hull is built are copies of like elements' compounds, so a missing competing phase is likelier than usual.", "The gap in r²SCAN+rVV10 is typically 20 to 30% too narrow, by our tests."], "values": {"r²SCAN_gap_without_the_coupling_eV": 1.41, "r²SCAN_gap_with_the_coupling_eV": 1.39, "valence_top_at": "Γ", "conduction_bottom_at": "near k = (0, 0.44, 0)", "valence_spin_splitting_meV": 0, "valence_spin_splitting_coefficient_α_eV_Å": 0, "conduction_spin_splitting_meV": 0, "conduction_spin_splitting_coefficient_α_eV_Å": 0}, "structure": {"cell": {"a": 5.34, "b": 7.809, "c": 9.468}, "sites": [["Fr", "4i", 0, 0, 0.2647], ["Se", "4g", 0, 0.3467, 0]], "relaxed_in": "r²SCAN+rVV10", "starting_structure": "a guess, made by putting other elements into another crystal's structure, with its cell estimated from like compounds, by learned potentials and a fit to DFT's volumes"}, "ground_state": {"method": "r²SCAN+rVV10", "program": "dft", "energy_above_hull_meV_per_atom": 37, "magnetic_order": "none"}, "notes_on_the_results": {"notes": ["Without the coupling, neither edge is a threefold level that lies clear of the other bands, so no split-off energy is given.", "The remaining notes are on the crystal's structure and ground state.", "The crystal lies 37 meV per atom above another structure of this formula, one built by analogy with a form of CsTe, in space group Pbam."]}, "run_times": {"this_property": ["r²SCAN single point, 2 runs (4 atoms): 6 s (45 k-points) and 11 s (192 k-points) on 4 vCPUs.", "r²SCAN single point with band energies, 2 runs (4 atoms, 45 k-points): 6 s (bands at 18 k-points) and 12 s (bands at 71 k-points) on 4 vCPUs (AMD EPYC).", "r²SCAN+SOC single point with band energies (4 atoms, 45 k-points, with a search for the band edges over many further k-points): 54 s on 16 vCPUs (AMD EPYC).", "Together these used 17 vCPU-minutes."]}}